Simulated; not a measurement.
{"formula": "CsYbBr3", "space_group": "Pm-3m", "property": "spin–orbit splittings at the band edges", "method": {"name": "r²SCAN with spin–orbit coupling", "program": "dft", "known_error": "In our tests on 11 semiconductors with no atom heavier than tellurium, r²SCAN's split-off energies were typically 5% under the measured ones (in Carrier and Wei, arXiv:cond-mat/0403409), while its gaps are usually too narrow, and its spin splittings have had only one test against measurement (Sakano et al., arXiv:1205.3005)."}, "notes": ["The bands, and so the gap, were made self-consistent with spin–orbit coupling, with no atom moved.", "The crystal has an inversion, which with time reversal keeps every level twofold, so no band's spins are split.", "The remaining notes are on the crystal's structure and ground state.", "r²SCAN binds trivalent Yb too weakly, by about 0.6 eV for each Yb atom beyond its usual error, and divalent YbCl₂ by 0.4, in our tests against measurement.", "r²SCAN puts ytterbium's filled 4f states too high, so the real gap may be much wider than r²SCAN's.", "With spin–orbit coupling a gap in r²SCAN+rVV10 is usually too narrow, so it needn't be nearer the real one than the gap without."], "caution": "Some of these results are doubtful; see the notes after them.", "structure": {"cell": {"a": 5.651}, "sites": [["Cs", "1a", 0, 0, 0], ["Yb", "1b", 0.5, 0.5, 0.5], ["Br", "3c", 0, 0.5, 0.5]], "relaxed_in": "r²SCAN+rVV10", "starting_structure": "a calculated one from the Materials Project"}, "values": {"r²SCAN_gap_without_the_coupling_eV": 0.98, "r²SCAN_gap_with_the_coupling_eV": 0.44, "valence_top_at": "Γ", "conduction_bottom_at": "Γ", "valence_spin_splitting_meV": 0, "valence_spin_splitting_coefficient_α_eV_Å": 0, "conduction_spin_splitting_meV": 0, "conduction_spin_splitting_coefficient_α_eV_Å": 0}, "ground_state": {"method": "r²SCAN+rVV10", "program": "dft", "energy_above_hull_meV_per_atom": 0, "magnetic_order": "none"}, "notes_on_the_results": {"notes": ["Without the coupling, the valence edge at Γ is a threefold level. With it, the second pair of levels there lies 26 meV lower than the first, and the third 26 meV lower. The closest fit to one threefold level has a split-off energy of 26 meV, with the reverse of the coupling's sign in p orbitals. That doesn't count as a value, since without the coupling another level lies only 59 meV beyond it, and may be among those pairs.", "Without the coupling, the conduction edge isn't a threefold level that lies clear of the other bands, so it gets no split-off energy."]}, "run_times": {"this_property": ["r²SCAN single point, 2 runs (5 atoms): 4 s (54 k-points) and 5 s (256 k-points) on 4 vCPUs (AMD EPYC).", "r²SCAN single point with band energies, 2 runs (5 atoms, 128 k-points): 4 s (bands at 2 k-points) and 9 s (bands at 48 k-points) on 4 vCPUs (AMD EPYC).", "r²SCAN+SOC single point with band energies (5 atoms, 5×5×5 k-mesh, with a search for the band edges over many further k-points): 28 s on 16 vCPUs (Intel Xeon).", "Together these used 8.9 vCPU-minutes."]}}